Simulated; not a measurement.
{"formula": "TaV2Ga", "space_group": "P4/mmm", "property": "plasma frequency and Fermi velocity", "method": {"name": "r²SCAN", "program": "The DFT code and BoltzTraP2 26.3.1", "known_error": "In our tests on 28 metals, its plasma frequencies missed the measured ones by 13% in the median and were mostly too high, most of all in the magnets Fe and FeSn, at 1.7 and 2.6 times the measured."}, "notes": ["BoltzTraP2 interpolated the bands from 165 irreducible k-points. The sums over the Fermi surface are at 300 K, without spin–orbit coupling. The plasma frequency is Drude's, unscreened. All electrons are taken to have one mean free path λ, which isn't calculated. Correlations that make electrons heavier are left out.", "These are the figures of the magnetic order that is given, and can change much with that order.", "The remaining notes are on the crystal's structure and ground state.", "r²SCAN can give a metal moments that are too large, or that the real one lacks, and can choose the wrong order.", "r²SCAN's large moments on V made several metals' volumes over 5% too large in our tests."], "values": {"plasma_frequency_eV": 2.87, "rms_fermi_velocity_1e5_m_per_s": 3.13, "resistivity_times_mean_free_path_1e-16_ohm_m2": 19.7, "lowest_plasma_frequency_eV": 1.81, "highest_plasma_frequency_eV": 3.27, "resistivity_times_mean_free_path_along_best_axis_1e-16_ohm_m2": 15.2, "resistivity_times_mean_free_path_along_worst_axis_1e-16_ohm_m2": 48.2}, "structure": {"cell": {"a": 3.208, "c": 5.915}, "sites": [["Ta", "1a", 0, 0, 0], ["V", "2h", 0.5, 0.5, 0.2529], ["Ga", "1b", 0, 0, 0.5]], "relaxed_in": "r²SCAN", "starting_structure": "a calculated one from the Alexandria database"}, "ground_state": {"method": "r²SCAN", "program": "dft", "energy_above_hull_meV_per_atom": 59, "magnetic_order": "antiferromagnetic"}, "notes_on_the_results": {"notes": ["The plasma frequency is 3.27 eV in the ab plane and 1.81 along c, with a root mean square of 2.87. On their own k-mesh, these sums have 0.49 states per eV and atom at the Fermi level.", "The resistivity times λ is 15.2 × 10⁻¹⁶ Ω m² in the ab plane and 48.2 along c, with a harmonic mean of 19.7."]}, "run_times": {"this_property": ["r²SCAN single point with band energies, 3 runs (8 atoms, 720 k-points, spin-polarised): from 10 s (bands at 320 k-points) to 26 s (bands at 165 k-points) on 16 vCPUs, summing to 48 s.", "BoltzTraP2, band interpolation and Boltzmann transport, 2 runs (8 atoms, 10 bands): 6 s (72 irreducible k-points) and 6 s (165 irreducible k-points) on 4 vCPUs (AMD EPYC).", "Together these used 14 vCPU-minutes."]}}